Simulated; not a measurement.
{"formula": "Cr2FeNi", "space_group": "Pmmm", "property": "Mössbauer parameters", "of": {"nucleus": "57Fe"}, "method": {"name": "r²SCAN", "program": "dft", "known_error": ""}, "notes": ["The parameters are for atoms at rest. Velocities are for the γ ray of 14.41 keV. The splitting has the sign of eQVzz, for the excited level's tabulated quadrupole moment Q of +160 mb (Stone, IAEA, INDC(NDS)-0833, 2021).", "The isomer shift is against α-iron, at room temperature, from the density at the nucleus by a straight line that is fitted to the measured shifts of 37 sites. A negative field opposes the moment. The field's orbital and dipolar parts are left out. It isn't given as a value for a metal that is under two thirds Fe or has a platinum metal, since in our tests it was 8 to 20 T too small in FeNi, FePt and FeRh, so a small one can even have the wrong sign.", "The gradients are those of the magnetic state, whose order, uneven filling of the orbitals or slight distortion can give a site a gradient or an asymmetry that the structure's symmetry forbids.", "The remaining notes are on the crystal's structure and ground state.", "r²SCAN puts the magnetic metals Cr, Fe and Co too low in energy beside many of their compounds, so one that has been made can seem unstable, most of all where that element is among its competing phases.", "r²SCAN can give a metal moments that are too large, or that the real one lacks, and can choose the wrong order.", "r²SCAN's large moments on Cr made several metals' volumes over 5% too large in our tests."], "structure": {"cell": {"a": 3.367, "b": 3.738, "c": 3.943}, "sites": [["Cr", "1a", 0, 0, 0], ["Cr", "1f", 0.5, 0.5, 0], ["Fe", "1d", 0.5, 0, 0.5], ["Ni", "1g", 0, 0.5, 0.5]], "relaxed_in": "r²SCAN", "starting_structure": "a calculated one from the Alexandria database"}, "values": {"sites": {"Fe": {"isomer_shift_mm_per_s": -0.08, "quadrupole_splitting_mm_per_s": 0.14, "Vzz_1e21_V_per_m2": 0.81, "asymmetry": 0.17, "Vzz_axis": "along c", "contact_hyperfine_field_T": null, "spin_moment_in_atomic_sphere_μB": 2.98}}}, "ground_state": {"method": "r²SCAN", "program": "dft", "energy_above_hull_meV_per_atom": 178, "magnetic_order": "ferrimagnetic"}, "notes_on_the_results": {"notes": ["At Fe the calculation gives a contact hyperfine field of −4.9 T.", "By Löwdin's projections, Fe's d orbitals hold 6.58 electrons, and dxy + dx²−y² − (dxz + dyz)/2 − dz² is +0.07, with z along the axis of Vzz. These counts move charge from anions to cations, so they compare only between sites with like neighbours, and to about 0.03 electron. A positive imbalance makes Vzz more positive, but uneven p orbitals, which aren't counted, often outweigh it.", "The remaining notes are on the crystal's structure and ground state.", "The crystal's relaxation began in space group P4/mmm with 4 atoms in the primitive cell, and didn't keep that symmetry."]}, "run_times": {"this_property": ["r²SCAN single point with electric field gradients, 2 runs (4 atoms, spin-polarised): 33 s (7,650 k-points) and 85 s (19,320 k-points) on 16 vCPUs (AMD EPYC).", "r²SCAN single point (4 atoms, 4,032 k-points, spin-polarised): 62 s on 16 vCPUs (Intel Xeon).", "Together these used 48 vCPU-minutes."]}}